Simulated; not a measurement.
{"what": "the O 1s XPS line, atom by atom", "series": ["the O 1s line in this stack, by the atom's bonds and depth, with typical atoms of the commonest and the most unlike bondings", "the O 1s line of O in each bonding at an interface, from that of the amorphous HfO₂ there, by the stack"], "stack": "HfO₂ on Ga-terminated GaAs(001)", "model": "The clean cell has 215 atoms and is 11.3 × 11.3 Å in the plane. It repeats 15 Å of GaAs and 13 Å of amorphous HfO₂, with no vacuum. The cell is a periodic stack of 15 Å of GaAs(001), at its own r²SCAN lattice in the plane, and 13 Å of amorphous HfO₂, of about 9.5 g/cm³. The channel's two faces have 30 Ga–O and 2 Ga–H bonds. The film has just enough oxygen to close every shell. The learned potentials NEP89 and PET-MAD melted the film and cooled it over about 160 ps, with restraints that kept the faces' chosen bonds, the layers and a small dipole, and kept it from crystallising. It was chosen from several such quenches for a clean gap and a weak field in the channel, in r²SCAN. r²SCAN made and undid 12 defects in it, to let it settle, and relaxed its atoms and its period. A real interface has many local structures, and this is only one model.", "method": "XPS binding energies by ΔSCF in VASP 6.6.1, with plane waves to 420 eV and PAW potentials, in the screened hybrid HSE06, the meta-GGA r²SCAN and the GGA PBEsol, each self-consistent. A binding energy is the total energy with one core electron taken from one atom, less the ground state's, with the atoms held. The valence electrons relax about the hole. The hole is spherical and has no spin, and the other core electrons are frozen, so there are no multiplets, spin–orbit splittings, satellites or widths. The structures were relaxed beforehand in our DFT code's HSE06. The runs have the one k-point (¼, ¼, ¼). The electron leaves the cell, and the hole's periodic images are removed by this study's own solution of Komsa and Pasquarello's model, with the layers' calculated optical permittivities. That leaves a lone hole at its nearest interface, with the thick layer on each side going on for ever, and with any layer of under 8.5 Å between them as it is. No layer has free carriers. The PAW files are As_GW, Ga_d, H, Hf_sv_GW and O. VASP's warning from BRMIX comes once, as a charged cell's run starts from neutral atoms' densities, and is harmless there. Where mixing didn't settle, a run went on by direct minimisation, and any error from FEXCP is that first try's.", "known_errors": "Against measurements, this study's HSE06 values (r²SCAN's at metals) were off on average by 0.32 eV (28.4%) in 55 shifts of atoms at interfaces or defects (with the right sign in 50 of the 51 of 0.3 eV or more), 0.33 eV (12.1%) in 16 shifts between layers (with the right sign in 16 of the 16 of 0.3 eV or more) and 0.42 eV (42% of a typical shift of 1 eV) in 38 lines counted from another element's or from a metal's Fermi level. Our marks are 25% with nine right signs in ten for each of the first two groups, and 0.5 eV for the third. By those, the first misses. Without GeO₂'s values, whose miss led us to change Ge's PAW file, the first group was 0.29 eV (26.6%) off, and the first misses. 49 more measured values have no calculated one. A measured peak's assignment to a bonding is itself often inferred, and some were measured on another shell, as Ga's and Ge's 3d. Of the shifts in the first two groups, O's 12 were 0.50 eV (32.1%) off. As a test of the frozen core, HSE06's shifts between gas molecules were set against all-electron ΔSCF in PySCF: O 1s was, on average over 15 shifts, 0.02 eV (1%) off. In r²SCAN, a cell of twice the area moved six shifts in three clean stacks by up to 0.04 eV (4% of a shift of 1 eV), and a 4 × 4 mesh of k-points by up to 0.01. A shift between two layers includes this model's interface dipole. Its error can only be judged from the band offsets, which have the functional's own error too. In our DFT code's HSE06 its barrier for holes from GaAs into amorphous HfO₂, as a mean over its interfaces, is 0.19 eV (8%) under the median of 3 laboratories' measurements, which span 0.8 eV.", "conventions": "A shift is positive where the binding energy is higher, and counts from a layer's mean line in the clean stack: O 1s from that of the amorphous HfO₂. A mean line is that of the layer's regular inner atoms, with their mean initial state and the mean screening of up to three of them. A shift's initial-state part is that of the core's Kohn–Sham level in the ground state, and its final-state part is the rest, which comes from how the hole is screened. Each binding energy is calculated as a difference from the same line in a gas, and put on an absolute scale by the measured O 1s at 539.9 eV in H₂O (as given in Huang, J. Chem. Theory Comput., 20, 7990, 2024). A shift uses no measured value. The valence edge of GaAs is its bulk's, at the layer's middle in the clean stack, in each functional's own bands, and a crystal's includes spin–orbit coupling. Its distance from this cell's last filled level is our DFT code's, with r²SCAN's for PBEsol. A measurement from the Fermi level is higher by that level's height over the edge. An IAO charge is an atom's charge in our DFT code's intrinsic atomic orbitals, in HSE06, without the hole. Atoms keep their numbers in the clean stack. A depth counts from the plane that divides two layers, which an interface's own atoms can lie on either side of. Interface 1 is the upper cation-terminated (001) face of GaAs under HfO₂. Interface 2 is the lower cation-terminated (001) face of GaAs under HfO₂.", "mean_lines": [{"line": "O 1s", "layer": "amorphous HfO₂", "inner_atoms": 48, "of_which_a_hole_counts_in_the_mean": 3, "shift_eV": "the zero", "O 1s binding energy from the valence edge of GaAs, eV": {"HSE06": 529.65, "r²SCAN": 529.89, "PBEsol": 530.21}, "standard_deviation_of_their_initial_state_shifts_in_PBEsol_eV": 0.25, "slope_of_the_layer's_initial_state_shifts_along_z_in_PBEsol_eV_per_nm": 0.03, "part of the line that is screening by the other layers, in the continuum model, eV": -0.06}], "atoms_with_a_hole": [{"atom": "O90", "place": "0.1 Å into the GaAs from interface 1", "bonds_angstrom": {"Ga88": 1.849, "Ga81": 1.861, "Hf205": 2.121}, "bond_angles_degrees": [100, 114, 140], "iao_charge": -0.78, "O 1s shift, eV": {"HSE06": -0.17, "r²SCAN": -0.16, "PBEsol": -0.15}, "parts_of_PBEsol's_shift_eV": {"initial_state": 0.12, "final_state": -0.27}}, {"atom": "O99", "place": "1.2 Å into the amorphous HfO₂ from interface 1", "bonds_angstrom": {"Ga87": 1.847, "Hf180": 2.033, "Hf207": 2.185}, "bond_angles_degrees": [98, 100, 152], "iao_charge": -0.77, "O 1s shift, eV": {"HSE06": 0.06, "r²SCAN": 0.05, "PBEsol": 0.04}, "parts_of_PBEsol's_shift_eV": {"initial_state": 0.19, "final_state": -0.15}}, {"atom": "O121", "place": "1.5 Å into the amorphous HfO₂ from interface 1", "bonds_angstrom": {"Hf174": 1.99, "Hf205": 2.159, "Hf126": 2.249}, "bond_angles_degrees": [95, 97, 125], "iao_charge": -0.77, "O 1s shift, eV": {"HSE06": -0.77, "r²SCAN": -0.77, "PBEsol": -0.74}, "parts_of_PBEsol's_shift_eV": {"initial_state": -0.58, "final_state": -0.16}}, {"atom": "O203", "place": "2.2 Å into the amorphous HfO₂ from interface 1", "bonds_angstrom": {"Hf213": 1.9, "Hf205": 1.983}, "bond_angles_degrees": [146], "iao_charge": -0.7, "O 1s shift, eV": {"HSE06": -0.43, "r²SCAN": -0.37, "PBEsol": -0.39}, "parts_of_PBEsol's_shift_eV": {"initial_state": -0.31, "final_state": -0.08}}, {"atom": "O206", "place": "5.6 Å into the amorphous HfO₂ from interface 1", "bonds_angstrom": {"Hf215": 2.146, "Hf137": 2.148, "Hf192": 2.208, "Hf116": 2.355}, "iao_charge": -0.78, "O 1s shift, eV": {"HSE06": 0.04, "r²SCAN": 0.02, "PBEsol": 0.05}, "parts_of_PBEsol's_shift_eV": {"initial_state": 0.09, "final_state": -0.04}}, {"atom": "O125", "place": "6.1 Å into the amorphous HfO₂ from interface 1", "bonds_angstrom": {"Hf209": 2.036, "Hf118": 2.075, "Hf153": 2.143}, "bond_angles_degrees": [105, 115, 136], "iao_charge": -0.77, "O 1s shift, eV": {"HSE06": 0.31, "r²SCAN": 0.3, "PBEsol": 0.28}, "parts_of_PBEsol's_shift_eV": {"initial_state": 0.27, "final_state": 0.01}}, {"atom": "O187", "place": "6.0 Å into the amorphous HfO₂ from interface 2", "bonds_angstrom": {"Hf118": 2.073, "Hf142": 2.088, "Hf165": 2.159, "Hf153": 2.272}, "iao_charge": -0.74, "O 1s shift, eV": {"HSE06": 0.59, "r²SCAN": 0.55, "PBEsol": 0.56}, "parts_of_PBEsol's_shift_eV": {"initial_state": 0.48, "final_state": 0.08}}, {"atom": "O190", "place": "5.9 Å into the amorphous HfO₂ from interface 2", "bonds_angstrom": {"Hf209": 2.041, "Hf182": 2.058, "Hf192": 2.125}, "bond_angles_degrees": [100, 104, 151], "iao_charge": -0.75, "O 1s shift, eV": {"HSE06": -0.37, "r²SCAN": -0.37, "PBEsol": -0.33}, "parts_of_PBEsol's_shift_eV": {"initial_state": -0.36, "final_state": 0.03}}, {"atom": "O197", "place": "2.8 Å into the amorphous HfO₂ from interface 2", "bonds_angstrom": {"Hf191": 2.082, "Hf192": 2.229, "Hf124": 2.258, "Hf115": 2.312}, "iao_charge": -0.81, "O 1s shift, eV": {"HSE06": 0.2, "r²SCAN": 0.17, "PBEsol": 0.18}, "parts_of_PBEsol's_shift_eV": {"initial_state": 0.25, "final_state": -0.07}}, {"atom": "O133", "place": "1.5 Å into the amorphous HfO₂ from interface 2", "bonds_angstrom": {"Hf115": 2.018, "Hf195": 2.085, "Hf185": 2.515}, "bond_angles_degrees": [101, 112, 118], "iao_charge": -0.81, "O 1s shift, eV": {"HSE06": -0.26, "r²SCAN": -0.26, "PBEsol": -0.26}, "parts_of_PBEsol's_shift_eV": {"initial_state": 0.06, "final_state": -0.32}}, {"atom": "O106", "place": "1.0 Å into the amorphous HfO₂ from interface 2", "bonds_angstrom": {"Ga2": 1.775, "Hf124": 1.932}, "bond_angles_degrees": [137], "iao_charge": -0.77, "O 1s shift, eV": {"HSE06": -0.82, "r²SCAN": -0.78, "PBEsol": -0.76}, "parts_of_PBEsol's_shift_eV": {"initial_state": -0.52, "final_state": -0.24}}, {"atom": "O101", "place": "at interface 2", "bonds_angstrom": {"Ga8": 1.895, "Ga1": 1.897, "Hf113": 2.081}, "bond_angles_degrees": [106, 120, 134], "iao_charge": -0.77, "O 1s shift, eV": {"HSE06": 0.33, "r²SCAN": 0.34, "PBEsol": 0.29}, "parts_of_PBEsol's_shift_eV": {"initial_state": 0.63, "final_state": -0.34}}], "agreement_of_the_functionals_on_those_shifts": {"margin": 0.1, "all methods": {"on_each_atom's_sign": {"agree": 10, "disagree": 0, "too_close_to_tell": 2}, "on_each_pair's_order": {"agree": 59, "disagree": 0, "too_close_to_tell": 7}}, "r²SCAN against HSE06": {"on_each_atom's_sign": {"agree": 10, "disagree": 0, "too_close_to_tell": 2}, "on_each_pair's_order": {"agree": 61, "disagree": 0, "too_close_to_tell": 5}, "mean_difference": 0.000833, "mean_absolute_difference_as_percent_of_the_mean_size": 5.3, "mean_absolute_difference_in_changes_between_atoms_as_percent_of_their_mean_size": 6.0}, "PBEsol against HSE06": {"on_each_atom's_sign": {"agree": 10, "disagree": 0, "too_close_to_tell": 2}, "on_each_pair's_order": {"agree": 59, "disagree": 0, "too_close_to_tell": 7}, "mean_difference": 0.005, "mean_absolute_difference_as_percent_of_the_mean_size": 7.8, "mean_absolute_difference_in_changes_between_atoms_as_percent_of_their_mean_size": 7.5}}, "PBEsol's initial-state shifts of all the O atoms, with no hole": [{"layer": "amorphous HfO₂", "bonded_to": "two Ga and one Hf", "atoms": 8, "mean_eV": 0.43, "range_eV": [0.05, 0.74]}, {"layer": "amorphous HfO₂", "bonded_to": "one Ga and one Hf", "atoms": 1, "mean_eV": -0.52}, {"layer": "amorphous HfO₂", "bonded_to": "two Hf and one Ga", "atoms": 12, "mean_eV": 0.33, "range_eV": [-0.32, 0.61]}, {"layer": "amorphous HfO₂", "bonded_to": "three Hf and one Ga", "atoms": 1, "mean_eV": 0.33}, {"layer": "amorphous HfO₂", "bonded_to": "two Hf", "atoms": 3, "mean_eV": -0.53, "range_eV": [-0.67, -0.31]}, {"layer": "amorphous HfO₂", "bonded_to": "three Hf", "atoms": 50, "mean_eV": -0.06, "range_eV": [-0.58, 0.39]}, {"layer": "amorphous HfO₂", "bonded_to": "four Hf", "atoms": 12, "mean_eV": 0.2, "range_eV": [0.02, 0.48]}], "median minutes for one hole on 32 CPUs, with each functional starting from the last one's orbitals": {"PBEsol": 5.9, "r²SCAN": 7.1, "HSE06": 48.8}, "run_times": ["single points of the ground state in VASP, in PBEsol, then r²SCAN, then HSE06 (215 atoms): 4,150 s on 32 vCPUs (Intel Xeon).", "single points with a core hole in VASP, in PBEsol, then r²SCAN, then HSE06, 12 runs (215 atoms): 2,827 to 6,683 s each on 32 vCPUs (AMD EPYC, Intel Xeon)."]}